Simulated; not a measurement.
{"formula": "CaLaRu6B4", "space_group": "Pmmm", "property": "magnetic ground state among collinear orders", "method": {"name": "r²SCAN", "program": "dft", "known_error": "On metals with no moment on V to Ni or in an f shell in our tests, it told rightly whether a magnet has a net moment or is an antiferromagnet in 4 of 7, gave moments to 7 of 18 that have no magnetic order, and made weak magnets' moments several times too large. Its competing phases and elements may have used any of our builds. Put on one zero, their energies agreed within 0.13 meV per atom in nine of ten, but about one magnetic run in fifty ended in another state."}, "notes": ["The moments are spins alone, and a site's is that within a sphere whose radius is about 0.4 of its atom's shortest bond.", "A label such as Ru2 counts that element's sites, in the structure's order."], "caution": "Some of these results are doubtful; see the notes after them.", "values": {"magnetic_order": "antiferromagnetic", "kind_of_order_is_decided_in_this_method": false, "net_moment_μB_per_formula_unit": 0.0, "site_moments_μB": {"Ru2": [0.33, -0.33], "Ru3": [0.05, -0.05]}, "list_of_orders": [{"order": "spins opposed in none of the Ru2–Ru2 pairs at 2.99 Å, all at 5.57 Å and all at 9.61 Å", "energy_meV_per_magnetic_atom": -0.3}, {"order": "parallel spins", "energy_meV_per_magnetic_atom": 0}, {"order": "spins opposed in half of the Ru2–Ru2 pairs at 2.99 Å, none at 5.57 Å and all at 9.61 Å", "energy_meV_per_magnetic_atom": 0.0}, {"order": "the ground state's order (spins opposed in none of the Ru2–Ru2 pairs at 2.99 Å, none at 5.57 Å and all at 9.61 Å)", "energy_meV_per_magnetic_atom": 0.1}]}, "structure": {"cell": {"a": 2.986, "b": 5.574, "c": 9.612}, "sites": [["Ca", "1a", 0, 0, 0], ["La", "1g", 0, 0.5, 0.5], ["Ru", "1d", 0.5, 0, 0.5], ["Ru", "1f", 0.5, 0.5, 0], ["Ru", "4v", 0.5, 0.244, 0.2447], ["B", "2q", 0, 0, 0.3334], ["B", "2r", 0, 0.5, 0.168]], "relaxed_in": "r²SCAN", "starting_structure": "a calculated one, made by putting other elements into a structure from the Materials Project or the Crystallography Open Database and relaxing it with the learned potential PET-OMat"}, "ground_state": {"method": "r²SCAN", "program": "dft", "energy_above_hull_meV_per_atom": 55}, "notes_on_the_results": {"notes": ["By their coarse meshes of k-points, the list's energies can be several meV off.", "The magnetic order is undecided, since the lowest states are too close to rank with confidence. One of them has a net moment of 0.5 μB per formula unit, and the values are for another. Spins are parallel out to 8.96 Å, and opposed in all of the Ru2–Ru2 pairs at 9.61 Å and in all at 10.07 Å. The spins form alternating (001) layers, 9.6 Å apart. DFT often gives a metal weak moments that the real one lacks, so this one's may not be real.", "This is the lowest state found from 11 collinear starts. The list's distances and energies, per magnetic atom, are from rougher runs with fewer k-points, on the structure relaxed from parallel spins. With the full k-points, and relaxed only where that promised a gain, this state lies 0.5 meV per magnetic atom below parallel spins. Relaxing this order promised next to no gain, so its structure is the one to which the parallel start relaxed. The order that is lowest in the list ends 2.8 meV per magnetic atom above this one. The list leaves out further states, from +2.7 up. The atoms that count as magnetic here are 1/6 of the Ru.", "The ground state leaves out spin–orbit coupling, which is strong on Ru, and can change or remove the moments, and with them the order and any gap."]}}